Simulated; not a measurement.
{"formula": "V2Pd5Pt5", "space_group": "C2/m", "property": "altermagnetism and spin splitting", "method": {"name": "r²SCAN", "program": "dft", "known_error": "Its classing of a given order agreed with a second analysis for all 137 antiferromagnets in our tests, so it is as sure as the calculated order and structure."}, "notes": ["The values leave out spin–orbit coupling.", "The remaining notes are on the crystal's structure and ground state.", "r²SCAN can give a metal moments that are too large, or that the real one lacks, and can choose the wrong order."], "values": {"is_altermagnet": false, "largest_spin_moment_within_a_sphere_μB": 1.2}, "structure": {"cell": {"a": 11.656, "b": 3.861, "c": 8.757, "beta": 116.15}, "sites": [["V", "4i", 0.0856, 0, 0.7578], ["Pd", "2a", 0, 0, 0], ["Pd", "4i", 0.1642, 0, 0.5006], ["Pd", "4i", 0.2554, 0, 0.2531], ["Pt", "2d", 0, 0.5, 0.5], ["Pt", "4i", 0.3322, 0, -0.0003], ["Pt", "4i", 0.4249, 0, 0.7485]], "relaxed_in": "r²SCAN", "starting_structure": "a calculated one from the Alexandria database"}, "ground_state": {"method": "r²SCAN", "program": "dft", "energy_above_hull_meV_per_atom": 1, "magnetic_order": "antiferromagnetic"}, "notes_on_the_results": {"notes": ["In the calculated order, spins are opposed in all of the V–V pairs at 3.86 Å and in all at 4.05 Å. The real crystal's pattern can be another.", "It isn't an altermagnet, since a translation takes one spin's atoms to the other's, which makes the two spins' bands the same at every k-point. None of the orders that were searched is one."]}}